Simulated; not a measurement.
{"material": "amorphous Sb₃₄Ge₁₇Se₄₉", "family": "infrared chalcogenide glasses", "design": {"base": "Se", "second": "Sb", "second_percent": 34, "third": "Ge", "third_percent": 17, "fourth": null, "fourth_percent": 0}, "nominal_atomic_percent": {"Ge": 17.0, "Sb": 34.0, "Se": 49.0}, "method": "One cell of this glass, which learned potentials quenched from the melt and DFT then relaxed. One cell's values scatter about the glass's. The melts were cooled under a load, which was chosen to bring six trial glasses near their measured densities. So fast a quench leaves more disorder than a real glass has, and the composition may really crystallise or unmix. VASP then calculated the cells in r²SCAN+rVV10 at one k-point, without spin. A cell counts as relaxed if no force is over 0.15 eV/Å. A learned potential proposes how the ions follow a strain or a field, and directions in which it slides are pinned. That can leave one cell's modulus a fifth too high. The moduli are Voigt's averages, an upper bound. Neighbours are counted within 0.4 Å of the sum of their covalent radii but not across four-membered rings, and their means are over the atoms. The mean bond length averages each kind of bond's median. The formation energy is from the elements' crystals and molecules, whose runs had their own cutoff and k-meshes, with no correction. The electrons' responses are plain r²SCAN's. The spectrum is of independent electrons on a finer mesh, with the empty bands raised by HSE06's shift. Tauc's line is fitted where α is 100,000 to 400,000 per cm. The index is at 1550 nm, from that spectrum alone. The index leaves out the defects' absorption, below the Tauc gap or under 0.25 eV in r²SCAN. A nearly gapless cell's index can be a fifth from the others'.", "check_against_measurements": {"summary": "Against measurements on chalcogenide films and glasses, this method's mean error, and its root-mean-square error in a change, were: density 3% low and 4% (32 cases, and 1 with no value); Young's modulus 14% low and 20% (32 cases); index 7% high and 11% (18 cases); dielectric constant κ 4% high and 24% (8 cases, and 2 with no value); Tauc gap 22% low and 29% (27 cases). Over amorphous materials of all sorts, they were 1% high and 2% for 50 bond lengths, and 1% high and 13% for 53 coordination numbers. Between like materials the Tauc gap did no better than predicting no change. There were too few cases to judge dielectric constant κ. No formation energy or thermal conductivity was compared.", "properties": {"density": {"bar": "met", "least_change_taken_as_resolved": "10%"}, "Young's modulus": {"bar": "missed, with an error in a change of 20%, against a bar of 13% and 44% for predicting no change", "least_change_taken_as_resolved": "22%"}, "refractive index": {"bar": "missed, with an error in a change of 11%, against a bar of 3.5% and 22% for predicting no change", "least_change_taken_as_resolved": "13%"}, "mean bond length": {"bar": "missed, with an error in a change of 2.7% among films, against a bar of 2% and 22% for predicting no change", "least_change_taken_as_resolved": "4%"}, "mean coordination number": {"bar": "missed, with an error in a change of 13% (15% among films), against a bar of 10% and 69% for predicting no change", "least_change_taken_as_resolved": "17%"}}, "failed": {"Tauc gap, between like materials": "an error in a change of 29%, against a bar of 9% and 24% for predicting no change"}}, "atoms_in_the_cell": {"Ge": 17, "Sb": 34, "Se": 49}, "density_g_per_cm3": 5.145, "youngs_modulus_gpa": 20.95, "mean_coordination": 2.78, "mean_bond_length_angstrom": 2.598, "formation_energy_ev_per_atom": -0.113, "bulk_modulus_gpa": 16.459, "shear_modulus_gpa": 8.134, "failures": [], "structure_from_the_learned_potential": {"cubic_cell_side_angstrom": 14.316, "positions_angstrom": {"Ge": [[7.645, 7.192, 3.131], [7.352, 10.662, 2.046], [13.171, 4.424, 8.795], [8.684, 9.584, 12.165], [0.218, 7.721, 7.404], [3.354, 0.383, 8.358], [1.616, 5.497, 1.726], [6.65, 13.865, 0.517], [5.647, 1.926, 12.384], [9.087, 9.668, 0.482], [4.412, 5.214, 3.988], [6.569, 9.065, 10.762], [9.97, 2.225, 1.78], [1.733, 13.429, 0.877], [12.432, 1.13, 4.62], [5.513, 6.832, 10.147], [7.005, 0.723, 7.33]], "Sb": [[12.336, 3.29, 11.11], [14.3, 0.764, 12.058], [12.831, 11.291, 3.833], [3.015, 4.942, 7.533], [3.976, 11.79, 2.803], [9.745, 13.646, 12.394], [7.39, 3.608, 13.553], [13.103, 10.317, 12.466], [13.355, 0.444, 8.445], [6.377, 12.248, 5.571], [3.405, 10.994, 8.043], [12.346, 7.104, 5.884], [5.542, 0.717, 5.087], [13.314, 8.984, 9.632], [12.538, 13.029, 13.077], [12.59, 7.812, 1.91], [14.17, 12.127, 6.284], [13.973, 6.495, 12.724], [0.118, 2.838, 7.077], [12.275, 11.227, 8.276], [6.449, 7.604, 7.084], [13.519, 13.918, 1.548], [5.08, 5.318, 14.196], [3.782, 9.164, 13.358], [2.634, 14.062, 12.741], [3.439, 7.629, 4.447], [13.574, 2.15, 0.236], [10.696, 9.261, 6.812], [10.976, 5.719, 8.05], [5.205, 2.831, 9.886], [10.277, 3.111, 6.914], [8.59, 3.924, 4.702], [1.739, 9.642, 10.151], [9.726, 6.077, 12.62]], "Se": [[7.717, 12.623, 3.347], [2.761, 7.601, 1.946], [9.257, 11.521, 10.914], [2.019, 12.919, 9.108], [10.995, 1.976, 13.982], [7.581, 2.093, 1.384], [10.473, 10.576, 4.625], [11.867, 5.556, 14.035], [5.471, 11.262, 0.659], [11.301, 1.333, 9.77], [10.38, 4.307, 2.808], [10.457, 8.202, 11.298], [8.049, 2.497, 8.43], [5.214, 4.285, 5.985], [7.025, 9.744, 8.47], [4.449, 5.031, 11.321], [12.657, 3.422, 5.22], [2.952, 3.781, 2.746], [11.74, 14.096, 6.485], [1.818, 11.12, 1.579], [7.258, 5.876, 8.824], [3.948, 7.414, 8.288], [11.319, 10.348, 0.768], [3.433, 14.265, 2.404], [0.239, 0.571, 3.896], [1.612, 6.084, 5.621], [6.311, 5.29, 2.473], [2.523, 7.631, 11.559], [5.544, 14.177, 9.096], [13.835, 5.484, 2.697], [9.181, 7.372, 1.368], [14.03, 9.018, 3.769], [2.604, 2.145, 9.761], [3.134, 0.696, 6.035], [6.408, 9.114, 3.69], [0.673, 5.915, 9.169], [1.511, 4.93, 13.71], [8.96, 12.918, 0.424], [3.646, 1.996, 13.686], [6.509, 14.064, 12.345], [4.903, 10.618, 11.462], [9.905, 4.221, 10.844], [1.321, 11.133, 12.214], [8.76, 6.505, 5.143], [10.463, 0.514, 3.373], [6.002, 7.682, 13.677], [1.811, 10.245, 6.182], [8.384, 13.159, 6.947], [0.1, 8.427, 0.102]]}}, "structure_relaxed_by_dft": {"cubic_cell_side_angstrom": 14.396, "positions_angstrom": {"Ge": [[7.678, 7.219, 3.132], [7.315, 10.72, 2.052], [13.324, 4.389, 8.815], [8.721, 9.662, 12.429], [0.343, 7.799, 7.508], [3.345, 0.384, 8.293], [1.588, 5.579, 1.846], [6.661, 13.902, 0.529], [5.626, 1.85, 12.434], [9.107, 9.774, 0.605], [4.503, 5.296, 3.993], [6.599, 9.127, 11.036], [10.016, 2.253, 1.759], [1.675, 13.418, 0.77], [12.485, 1.06, 4.564], [5.627, 6.89, 10.327], [7.055, 0.752, 7.304]], "Sb": [[12.409, 3.245, 11.126], [0.01, 0.97, 12.209], [12.572, 11.368, 3.928], [3.191, 5.03, 7.571], [3.85, 11.851, 2.874], [9.726, 13.788, 12.39], [7.376, 3.545, 13.577], [13.073, 10.416, 12.52], [13.43, 0.378, 8.37], [6.289, 12.295, 5.542], [3.747, 11.2, 7.501], [12.518, 7.099, 6.012], [5.617, 0.711, 5.05], [13.456, 9.048, 9.87], [12.596, 13.239, 12.823], [12.556, 7.936, 1.89], [14.289, 12.19, 6.175], [14.072, 6.448, 12.847], [0.128, 2.775, 7.043], [12.484, 11.212, 8.327], [6.586, 7.833, 7.328], [13.465, 13.732, 1.345], [5.059, 5.284, 14.24], [3.731, 9.149, 13.503], [2.569, 14.084, 12.706], [3.501, 7.698, 4.524], [13.604, 2.05, 0.452], [10.848, 9.206, 7.073], [11.114, 5.667, 8.083], [5.209, 2.791, 9.92], [10.391, 3.102, 6.893], [8.69, 3.981, 4.709], [1.805, 9.823, 10.246], [9.796, 5.917, 12.874]], "Se": [[7.862, 12.619, 3.308], [2.684, 7.735, 2.076], [9.65, 11.449, 11.135], [2.227, 12.785, 8.902], [11.077, 2.038, 14.048], [7.617, 2.098, 1.359], [10.322, 10.539, 4.955], [12.0, 5.46, 14.184], [5.448, 11.343, 0.688], [11.4, 1.316, 9.718], [10.499, 4.308, 2.822], [10.411, 8.135, 11.633], [8.058, 2.565, 8.378], [5.344, 4.42, 6.01], [7.091, 9.939, 8.795], [4.538, 5.083, 11.461], [12.725, 3.357, 5.2], [2.97, 3.861, 2.839], [11.758, 14.122, 6.46], [1.817, 11.119, 1.505], [7.403, 6.012, 8.973], [4.108, 7.54, 8.431], [11.298, 10.476, 1.021], [3.305, 14.311, 2.353], [0.174, 0.455, 3.778], [1.701, 6.155, 5.723], [6.395, 5.3, 2.467], [2.404, 7.714, 11.679], [5.565, 14.389, 9.077], [13.904, 5.641, 2.818], [9.209, 7.454, 1.371], [13.951, 9.215, 3.718], [2.612, 2.147, 9.765], [3.222, 0.902, 5.977], [6.399, 9.122, 3.653], [0.732, 5.941, 9.197], [1.498, 4.893, 13.935], [9.02, 13.024, 0.356], [3.595, 1.958, 13.674], [6.415, 14.03, 12.386], [4.865, 10.645, 11.633], [9.98, 4.233, 10.925], [1.201, 11.234, 12.413], [8.846, 6.559, 5.113], [10.457, 0.516, 3.35], [5.976, 7.679, 13.813], [2.053, 10.728, 5.533], [8.329, 13.184, 6.921], [0.017, 8.444, 0.075]]}}, "run_times": ["melt and quench on a learned NEP in LAMMPS, and an anneal on PET-MAD-S 1.6, 6 runs (100 atoms): 995 to 1,332 s each on 4 vCPUs (AMD EPYC).", "r²SCAN+rVV10 relaxation in VASP, 6 runs (100 atoms): 365 to 1,662 s each on 16 vCPUs (AMD EPYC, Intel Xeon).", "r²SCAN response to a field in VASP, 3 runs (100 atoms): 1,494 to 2,938 s each on 16 vCPUs (AMD EPYC, Intel Xeon).", "r²SCAN+rVV10 force constants in VASP, 3 runs (100 atoms): 497 to 798 s each on 16 vCPUs (AMD EPYC, Intel Xeon).", "r²SCAN+rVV10 elastic constants in VASP, 6 runs (100 atoms): 607 to 1,235 s each on 16 vCPUs (AMD EPYC, Intel Xeon).", "HSE06 levels in VASP, 4 runs (100 atoms): 159 to 224 s each on 16 vCPUs (AMD EPYC, Intel Xeon).", "r²SCAN optical spectrum in VASP, 4 runs (100 atoms): 374 to 752 s each on 16 vCPUs (AMD EPYC, Intel Xeon).", "r²SCAN response to a field in VASP, with no result: 6,888 s on 16 vCPUs (Intel Xeon)."]}